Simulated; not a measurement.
{"formula": "ZnSnAs2", "space_group": "I-42d", "property": "the elastic constants, and the bulk, shear and Young's moduli", "method": {"name": "small strains, starting from the crystal as relaxed in optB88-vdW", "program": "VASP 6.6.1", "run_in": "optB88-vdW", "as_run": ["VASP strained the relaxed crystal, in optB88-vdW."], "in_general": "The cell is strained slightly along each independent direction, its atoms are relaxed, and the elastic constants are read from the stresses, in the ground state's own method and magnetic order. The moduli are Hill's means for a dense polycrystal at 0 K. They say how a perfect crystal gives at first, and nothing of when it yields or breaks. Our DFT code, VASP or ABINIT gives the forces and stresses, and our own scripts fit the constants to them. Outside our DFT code they also relax the atoms, and they correct VASP's stress for its cutoff."}, "notes": ["VASP strained the relaxed crystal, in optB88-vdW."], "structure": {"cell": {"a": 5.923, "c": 11.904}, "sites": [["Zn", "4a", 0, 0, 0], ["Sn", "4b", 0, 0, 0.5], ["As", "8d", 0.2254, 0.25, 0.125]], "relaxed_in": "optB88-vdW", "starting_structure": "a measured one from the Crystallography Open Database"}, "values": {"bulk_modulus_in_GPa": 54, "shear_modulus_in_GPa": 30, "Young's_modulus_in_GPa": 76}, "notes_on_the_results": {"notes": ["Elastic constants in GPa (atoms relaxed under strains of about 2%, x along a and y in the plane of a and b): C₁₁ = 80.1, C₁₂ = 41.4, C₁₃ = 40.6, C₃₃ = 82.1, C₄₄ = 39.7, C₆₆ = 39.9.", "A polycrystal, by Hill's mean: bulk modulus 54.2 GPa, shear modulus 30.1 GPa, Young's modulus 76.3 GPa, Poisson's ratio 0.27."]}, "run_times": {"this_calculation": ["The learned potential PET-OMat, finite-difference Hessian to precondition DFT's relaxation, 4 runs (8 atoms): 12 s each on 4 vCPUs (AMD EPYC), summing to 48 s.", "VASP, optB88-vdW relaxation in a fixed cell for the elastic constants, 4 runs (8 atoms, 12×12×12 k-mesh, 3 steps): 21 min to 2.2 h each on 16 vCPUs (AMD EPYC), summing to 4.0 h.", "Together these used 63 vCPU-hours."]}}